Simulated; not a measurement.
{"formula": "Rb4NaCuO2Se", "space_group": "P4/mmm", "property": "effective masses", "method": {"name": "r²SCAN+rVV10 without spin–orbit coupling or phonons, as the bare bands' conductivity masses, averaged over each edge's carriers at 300 K", "program": "The DFT code and BoltzTraP2 26.3.1"}, "notes": ["A carrier's mass is the harmonic mean over directions.", "The distance to the next band is the least at one k-point, among the states within 0.1 eV of the edge.", "Values are capped at 50 mₑ. A heavier mass is only rough, and the interpolation's noise can make it far too light.", "The remaining notes are on the crystal's structure and ground state.", "r²SCAN binds monovalent Cu in oxides too weakly against divalent Cu and the metal, by about 0.1 eV for each Cu atom in our test against measurement. So it makes Cu₂O unstable against CuO and Cu, though the real one is stable.", "r²SCAN+rVV10 puts Cu's and Ag's filled d levels too high, so such a compound's gap is typically 0.6 to 1.1 eV too narrow, and can close."], "caution": "Some of these results are doubtful; see the notes after them.", "values": {"electron_mass_mₑ": 0.54, "electron_masses_by_direction_mₑ": {"in the ab plane": 0.63, "along c": 0.41}, "electron_density_of_states_mass_mₑ": 0.52, "effective_density_of_conduction_states_at_300_K_per_cm3": 9.5e+18, "conduction_bottom_at": "Γ", "distance_to_the_next_conduction_band_eV": 1.41, "hole_mass_mₑ": 4.5, "hole_masses_by_direction_mₑ": {"in the ab plane": 3.0, "along c": "over 50"}, "hole_density_of_states_mass_mₑ": 12, "effective_density_of_valence_states_at_300_K_per_cm3": 1.1e+21, "valence_top_at": "Z", "distance_to_the_next_valence_band_eV": 0.0}, "structure": {"cell": {"a": 5.669, "c": 7.991}, "sites": [["Rb", "4i", 0, 0.5, 0.2541], ["Na", "1a", 0, 0, 0], ["Cu", "1b", 0, 0, 0.5], ["O", "2g", 0, 0, 0.2765], ["Se", "1c", 0.5, 0.5, 0]], "relaxed_in": "r²SCAN+rVV10", "starting_structure": "a calculated one from the Open Quantum Materials Database"}, "ground_state": {"method": "r²SCAN+rVV10", "program": "dft", "energy_above_hull_meV_per_atom": 47, "magnetic_order": "none"}, "notes_on_the_results": {"notes": ["The valence band comes within 0.02 eV of its top at Γ too.", "Holes, whose edge lies at Z: 3.04 mₑ in the ab plane and 300 along c, with a harmonic mean of 4.53. Their band comes within 0.02 eV of that edge at Γ, where the gap counts as direct. Their density-of-states mass, with all bands and valleys, is 12.4 mₑ. Two bands meet at the edge, to within 5 meV.", "The gap of these bands, 1.12 eV, is well under HSE06's with spin–orbit coupling, 2.25, so their edges may be other states than the real ones, or have other shapes."], "on_the_method": {"known_error": "We have no test on bands as narrow as its holes', whose masses depend strongly on the functional, and whose real carriers often hop as small polarons."}}, "run_times": {"this_property": ["r²SCAN+rVV10 single point with band energies, 3 runs (9 atoms, 36 k-points): from 4 s (bands at 1 k-point) to 23 s (bands at 30 k-points) on 4 vCPUs (Intel Xeon), summing to 36 s.", "r²SCAN+rVV10 single point with band energies, 4 runs (9 atoms, 36 k-points): from 10 s (bands at 154 k-points) to 25 s (bands at 320 k-points) on 16 vCPUs (Intel Xeon), summing to 65 s.", "BoltzTraP2, band interpolation and Boltzmann transport (9 atoms, 3 bands, 333 irreducible k-points): 9 s on 4 vCPUs (AMD EPYC).", "Together these used 20 vCPU-minutes."]}}